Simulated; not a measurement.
{"formula": "NaSi", "space_group": "C2/c", "property": "Seebeck coefficient against doping and temperature", "of": {"carriers": "electrons"}, "method": {"name": "Boltzmann equation at a constant relaxation time, on r²SCAN's bands with spin–orbit coupling", "program": "The DFT code and BoltzTraP2 26.3.1", "known_error": "In our only tests with gaps over 1 eV in r²SCAN, on three oxides and TiCoSb, whose gaps reach 2.2 eV, it fell short of all 14 measured coefficients, typically by a third. Our checks add no k-points between the lines that a note describes, so a value can occasionally be off by several times what they show, above all where many bands cross near an edge, as in a supercell."}, "notes": ["Each mass is that of one parabolic band with as many electrons and the same conductivity or Seebeck coefficient.", "The values without an axis are for grains of all orientations side by side. In so low a symmetry the axes are the conductivity's principal ones, which are found anew at each doping and temperature.", "While one sign of carrier conducts, the coefficient depends on how the relaxation time changes with energy, and not on its length. The second set of values has scattering in proportion to the density of states, which in doped crystals missed measurements by more, nearly always falling short, and sometimes had the wrong sign.", "Doping only moves the Fermi level in the static crystal's bands, which is crude at 10²¹ per cm³. Phonon drag and polarons are left out, and whether the crystal can be so doped or so heated isn't calculated.", "The remaining notes are on the crystal's structure and ground state.", "The gap in r²SCAN is typically 20 to 30% too narrow, by our tests."], "structure": {"cell": {"a": 12.096, "b": 6.43, "c": 11.062, "beta": 118.26}, "sites": [["Na", "8f", 0.1348, 0.0907, 0.4563], ["Na", "8f", 0.1455, 0.3358, 0.1439], ["Si", "8f", 0.0644, 0.1973, 0.6912], ["Si", "8f", 0.0951, 0.4557, 0.8583]], "relaxed_in": "r²SCAN", "starting_structure": "a measured one from the Crystallography Open Database"}, "values": {"net_doping_per_cm3": [1e+18, 1e+19, 1e+20, 1e+21], "seebeck_coefficient_microvolt_per_K": {"300 K": [-506, -317, -172, -66], "600 K": [-656, -459, -272, -114], "900 K": [-718, -520, -326, -145]}, "seebeck_coefficient_with_scattering_by_density_of_states_microvolt_per_K": {"300 K": [-390, -199, -64, -24], "600 K": [-528, -332, -158, -53], "900 K": [-611, -414, -226, -82]}, "seebeck_coefficient_by_axis_microvolt_per_K": {"best conducting": {"300 K": [-508, -320, -176, -71], "600 K": [-664, -468, -280, -120], "900 K": [-726, -528, -333, -150]}, "second": {"300 K": [-510, -320, -176, -69], "600 K": [-662, -465, -278, -115], "900 K": [-720, -524, -329, -146]}, "third": {"300 K": [-500, -310, -159, -49], "600 K": [-631, -434, -248, -94], "900 K": [-694, -497, -303, -129]}}, "conductivity_over_relaxation_time_1e18_per_ohm_m_s": {"300 K": [0.064, 0.63, 5.8, 51], "600 K": [0.055, 0.55, 5.3, 47], "900 K": [0.048, 0.48, 4.7, 41]}, "conductivity_over_relaxation_time_by_axis_1e18_per_ohm_m_s": {"best conducting": {"300 K": [0.084, 0.83, 7.9, 73], "600 K": [0.075, 0.75, 7.4, 68], "900 K": [0.068, 0.68, 6.7, 61]}, "second": {"300 K": [0.057, 0.57, 5.2, 50], "600 K": [0.051, 0.51, 5.0, 45], "900 K": [0.045, 0.45, 4.5, 40]}, "third": {"300 K": [0.052, 0.51, 4.4, 30], "600 K": [0.039, 0.38, 3.6, 26], "900 K": [0.03, 0.3, 2.9, 22]}}, "undoped_seebeck_coefficient_microvolt_per_K": {"900 K": -280}, "undoped_seebeck_coefficient_with_scattering_by_density_of_states_microvolt_per_K": {"900 K": -442}, "undoped_seebeck_coefficient_by_axis_microvolt_per_K": {"best conducting": {"900 K": 226}, "second": {"900 K": -916}, "third": {"900 K": -622}}, "undoped_conductivity_over_relaxation_time_1e18_per_ohm_m_s": {"900 K": 0.0018}, "undoped_conductivity_over_relaxation_time_by_axis_1e18_per_ohm_m_s": {"best conducting": {"900 K": 0.0028}, "second": {"900 K": 0.0017}, "third": {"900 K": 0.0009}}, "undoped_carriers_of_each_sign_per_cm3": {"900 K": 2.4e+16}, "fermi_level_above_the_conduction_band_bottom_eV": {"300 K": [-0.07, -0.01, 0.07, 0.22], "600 K": [-0.23, -0.11, 0.02, 0.2], "900 K": [-0.42, -0.24, -0.06, 0.17]}, "conductivity_mass_in_electron_masses": {"300 K": [0.44, 0.44, 0.48, 0.55], "600 K": [0.51, 0.52, 0.53, 0.61], "900 K": [0.59, 0.59, 0.6, 0.68]}, "seebeck_mass_in_electron_masses": {"300 K": [1.1, 1.2, 1.6, 2.3], "600 K": [1.8, 1.8, 1.9, 2.1], "900 K": [1.9, 1.9, 1.9, 1.9]}, "highest_power_factor_over_relaxation_time_1e10_W_per_m_K2_s": {"300 K": 24, "600 K": 63, "900 K": 89}, "doping_at_that_power_factor_per_cm3": {"300 K": 6e+20, "600 K": 7e+20, "900 K": 7e+20}, "seebeck_coefficient_at_that_power_factor_microvolt_per_K": {"300 K": -85, "600 K": -140, "900 K": -168}, "with_a_coefficient_of_at_least_100_microvolt_per_K": {"highest_power_factor_over_relaxation_time_1e10_W_per_m_K2_s": {"300 K": 23}, "doping_at_that_power_factor_per_cm3": {"300 K": 4e+20}, "seebeck_coefficient_at_that_power_factor_microvolt_per_K": {"300 K": -100}}, "gap_of_these_bands_eV": 1.49}, "ground_state": {"method": "r²SCAN", "program": "dft", "energy_above_hull_meV_per_atom": 0, "magnetic_order": "none"}, "notes_on_the_results": {"notes": ["The bands have a gap of 1.49 eV, against a gap of 1.50 eV without spin–orbit coupling.", "Within 0.3 eV of their bottom, the conduction bands have minima at a point near k = (0, 0.11, 0) (2 valleys), at the zone-boundary point k = (1, 0, 0) (one valley, 0.04 eV higher), at a point near k = (0.58, 0.5, −0.32) (4 valleys, 0.07 eV higher), at the zone-boundary point k = (1, 0, 0) (one valley, 0.13 eV higher) and further off at other points. Here k is in the reciprocal axes of the conventional cell. Valleys with a barrier of under 15 meV between them count as one. Where two bands cross, the interpolation can make the crossing look like a valley.", "The sums count the calculated bands' states within 1.2 eV of the band edges, with BoltzTraP2's limit on the Fermi function's argument (fd._FD_XMAX) set to 60. For the second set, our script finds the mean squared velocity at each energy in bins of 0.005 meV, on up to eight randomly shifted k-meshes.", "BoltzTraP2 interpolated the bands from 1,082 k-points that symmetry leaves distinct, and misses further points near the edges by about 1 meV. The crystal's lattice planes lie up to 9.7 Å apart, so each k-point near a band edge was put on a line of 12 across the zone, at right angles to those planes. As a check, the sums were repeated with lines of half as many, and with a Fourier series that is smoother from one line to the next, each time with other random shifts. That changes the given tables of Seebeck coefficients and conductivities by 2% or less, with a coefficient's size taken as at least 86 μV/K and at most 500.", "The undoped values hang on the gap, and the coefficient above all on the assumption that electrons and holes have the same relaxation time. At 900 K they hold only for a perfect crystal, since a real one's defects can outnumber so few carriers. At 300 and 600 K so few carriers cross the gap that they aren't given.", "The highest power factor is sought among the dopings of 10¹⁷ to 10²¹ per cm³ that give the coefficient the carriers' own sign, and leave the Fermi level within 0.5 eV of the gap. At 300 K its coefficient is under 100 μV/K in size, so the carriers' own conduction of heat would leave a poor thermoelectric."]}, "run_times": {"this_property": ["r²SCAN+SOC single point with band energies, 4 runs (16 atoms, 24 k-points): from 5 s (bands at 5 k-points) to 40 s (bands at 262 k-points) on 16 vCPUs, summing to 91 s.", "r²SCAN+SOC single point with band energies, 3 runs (16 atoms, 24 k-points): from 2.1 min (bands at 213 k-points) to 2.8 min (bands at 212 k-points) on 16 vCPUs (Intel Xeon), summing to 7.2 min.", "BoltzTraP2, band interpolation and Boltzmann transport, 3 runs (16 atoms, 13 bands): from 35 s to 42 s (both of those: 1,082 irreducible k-points) on 4 vCPUs (AMD EPYC), summing to 2.0 min.", "BoltzTraP2, band interpolation and search for valleys (16 atoms, 13 bands, 451 irreducible k-points): 9 s on 4 vCPUs (AMD EPYC).", "Together these used 2.5 vCPU-hours."]}}